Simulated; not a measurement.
{"formula": "Cs3Ag3As2", "space_group": "R-3m", "property": "refractive index and optical absorption", "method": {"name": "r²SCAN+rVV10 by independent particles, moved to HSE06's gap, without excitons, local fields, phonons or spin–orbit coupling", "program": "dft", "known_error": "In our tests on 54 crystals with direct gaps over 1.2 eV, it missed the refractive index measured below the gap by 3% on average, while Abbe numbers were about a quarter too high, and absorption near the edge was often only half the measured."}, "notes": ["The onsets share the error of HSE06's gap. In our tests on 80 compounds of Cu or Ag, HSE06 missed the measured gap by 0.35 eV on average, and was usually too narrow.", "Coordinates of k are in the reciprocal axes of the conventional cell.", "The remaining notes are on the crystal's structure and ground state.", "The gap in r²SCAN+rVV10 is typically 20 to 30% too narrow, by our tests."], "structure": {"cell": {"a": 6.367, "c": 21.972}, "sites": [["Cs", "3a", 0, 0, 0], ["Cs", "6c", 0, 0, 0.4094], ["Ag", "9d", 0.5, 0, 0.5], ["As", "6c", 0, 0, 0.2463]], "relaxed_in": "r²SCAN+rVV10", "starting_structure": "a calculated one, made by putting other elements into a structure from the Materials Project or the Crystallography Open Database and relaxing it with the learned potential PET-OMat"}, "values": {"refractive_index_at_long_wavelengths": 2.65, "electronic_permittivity": 7.01, "refractive_index_at_589_nm": 3.26, "refractive_index_at_589_nm_by_polarisation": {"across c": 3.29, "along c": 3.21}, "birefringence_at_long_wavelengths": 0.008, "birefringence_at_589_nm": 0.078, "abbe_number": null, "onset_of_direct_absorption_at_1_per_μm_eV": 2.14, "onset_above_band_gap_eV": 0.18, "onset_of_direct_absorption_at_10_per_μm_eV": 2.5, "direct_absorption_at_589_nm_per_μm": 0, "efficiency_of_an_ideal_solar_cell_0.5_μm_thick_by_direct_absorption_percent": 17.6}, "ground_state": {"method": "r²SCAN+rVV10", "program": "dft", "energy_above_hull_meV_per_atom": 0, "magnetic_order": "none"}, "notes_on_the_results": {"notes": ["Every transition is moved up by 0.34 eV, which makes the least direct gap 2.11 eV, as in HSE06. The band gap in HSE06 is 1.96 eV, and without phonons nothing is absorbed between the two.", "The transition across r²SCAN+rVV10's least direct gap, at the zone-boundary point k = (0, 0.5, 1), is allowed: its Kane energy 2|p|²/m is 1.07 eV, as a mean over polarisations.", "The polarisations' onsets lie close together: their spread, from where one reaches 1 per μm to where all do, is 0.01 eV.", "Up to 9 eV, the mean ε₂, smoothed by 0.1 eV, has peaks of 9.8 at 4.2 eV and 3.8 at 6.1 eV.", "The mean index rises by 0.8789 from 656 to 486 nm, for an Abbe number of 2.6, which doesn't count, since the crystal absorbs at or near those wavelengths.", "Sunlight (AM1.5G) offers 15.5 mA/cm² above the band gap of 1.96 eV, of which a film 500 nm thick on a mirror, with no reflection at its front, absorbs 11.6 by direct transitions. With only the radiative loss of a perfect absorber with that gap, a film's efficiency would be 17.6%."]}, "run_times": {"this_property": ["HSE06 single point with band energies (8 atoms, 50 k-points, bands at 5 k-points): 43 s on 16 vCPUs (Intel Xeon).", "r²SCAN+rVV10 single point with independent-particle optics (8 atoms, 108 k-points, 102 bands, k·p interpolation between the k-points): 43 s on 4 vCPUs (Intel Xeon).", "r²SCAN+rVV10 single point with independent-particle optics (8 atoms, 108 k-points, 1 k-point for the optics, 17 empty bands): 44 s on 4 vCPUs (Intel Xeon).", "Together these used 17 vCPU-minutes."]}}